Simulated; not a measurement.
{"material": "amorphous Y₀.₉La₀.₁O₀.₉₁N₀.₃₉ on monolayer MoS₂", "family": "amorphous insulators on monolayer channels", "design": {"channel": "MoS2", "host": "Y", "guest": "La", "share": 0.1, "nitrogen": 0.3}, "what": "one cell of amorphous Y₀.₉La₀.₁O₀.₉₁N₀.₃₉", "formula": "La4Y39N17O39", "method": "Quenched from the melt with the learned potential PET-MAD, which also gave the vibrations, and relaxed with its cell in r²SCAN (our DFT code). The gap with vibrations is from one snapshot, so its difference from the gap at rest is noisy. A gap is at Γ. It passes over one filled level for every 20 anions, and up to as many empty ones that are spread over fewer than ten atoms. The optical permittivity is from r²SCAN in VASP.", "check_against_measurements": {"summary": "This method failed its check, against 20 barriers for holes by photoemission on MoS₂ and WS₂ of one or more layers. A change of insulator was 1.31 eV off (root mean square), where 0.5 was allowed and predicting no change gives 1.28. The values were 1.0 eV off, and the worst, one each of TiO₂ and ZnO, 2.5 eV. Three changes of channel on silica were 0.95 eV off, against 0.57. Six conduction edges by internal photoemission were from 0.4 eV too low to 1.4 eV too high. These figures are from before hydrogen was tethered to the anions in the melt. The channel's gap, which the barrier for electrons subtracts, is unchecked, as are the density, the permittivity and the bonds.", "properties": {}}, "caveats": ["By our own rule, a cell is partly crystallised if its cations' strongest Bragg peak is over half a perfect crystal's. Glassy ones have 0.15 to 0.4 of it, and some lie between.", "The hybrid's gaps of these glasses can miss those of real films by about 2 eV either way. Silica's is 9.9 eV against a measured 8.9 (Afanas'ev and Stesmans, 2000)."], "quench_ps": 13.8, "partly_crystallised": false, "density_g_cm3": 4.955, "optical_permittivity_zz": 4.625, "gap_ev": {"r2scan": 2.312, "hse06": 3.046, "dielectric_dependent_pbe0": 3.529, "dielectric_dependent_pbe0_with_vibrations": 3.474}, "cations": {"La": {"anions_around": 6.5, "median_bond_angstrom": 2.545}, "Y": {"anions_around": 5.513, "median_bond_angstrom": 2.297}}, "largest_force_left_ev_angstrom": 0.025, "structure_from_learned_potential": {"lattice_angstrom": [[11.778, 0.0, 0.0], [0.0, 11.778, 0.0], [0.0, 0.0, 11.778]], "sites_fractional": [["Y", 0.0463, 0.4839, 0.175], ["Y", 0.2605, 0.4471, 0.9458], ["O", 0.4104, 0.98, 0.9079], ["La", 0.4656, 0.1013, 0.3293], ["Y", 0.4023, 0.704, 0.4117], ["O", 0.7257, 0.6514, 0.0061], ["Y", 0.6692, 0.9824, 0.1366], ["Y", 0.3562, 0.8056, 0.8969], ["O", 0.9477, 0.6498, 0.2737], ["O", 0.3538, 0.2711, 0.9431], ["Y", 0.2017, 0.7276, 0.6453], ["N", 0.214, 0.5836, 0.7986], ["Y", 0.5726, 0.0357, 0.8301], ["Y", 0.1432, 0.1935, 0.2422], ["N", 0.1375, 0.1038, 0.694], ["O", 0.6688, 0.0307, 0.3251], ["O", 0.0966, 0.8287, 0.5111], ["Y", 0.1903, 0.4499, 0.4951], ["O", 0.9312, 0.8732, 0.7169], ["N", 0.9078, 0.1439, 0.5445], ["Y", 0.8491, 0.4848, 0.9254], ["Y", 0.7954, 0.3176, 0.2053], ["Y", 0.8137, 0.8276, 0.8711], ["N", 0.4334, 0.5716, 0.2628], ["O", 0.1906, 0.5711, 0.0649], ["N", 0.5449, 0.4163, 0.6379], ["N", 0.7344, 0.3114, 0.3944], ["O", 0.3116, 0.0884, 0.495], ["Y", 0.5783, 0.6128, 0.8893], ["O", 0.4621, 0.6962, 0.7612], ["Y", 0.9493, 0.9462, 0.5268], ["N", 0.8899, 0.3344, 0.0343], ["La", 0.5889, 0.4543, 0.4093], ["O", 0.2251, 0.8042, 0.031], ["La", 0.354, 0.9883, 0.6686], ["Y", 0.0906, 0.6848, 0.3837], ["Y", 0.2555, 0.2359, 0.7697], ["Y", 0.9661, 0.2203, 0.7119], ["O", 0.9611, 0.3526, 0.2906], ["Y", 0.0683, 0.967, 0.8123], ["O", 0.1632, 0.3479, 0.1196], ["N", 0.7034, 0.7844, 0.2318], ["Y", 0.0644, 0.4805, 0.7307], ["Y", 0.0918, 0.6842, 0.9336], ["Y", 0.593, 0.6437, 0.1639], ["Y", 0.8604, 0.7185, 0.1163], ["O", 0.9612, 0.6185, 0.8054], ["O", 0.5595, 0.9286, 0.683], ["O", 0.0565, 0.3422, 0.5804], ["O", 0.8158, 0.5337, 0.5217], ["O", 0.0664, 0.5941, 0.5626], ["N", 0.8146, 0.8097, 0.4915], ["N", 0.1003, 0.0445, 0.3541], ["N", 0.7226, 0.6723, 0.7414], ["O", 0.5834, 0.684, 0.4621], ["O", 0.3107, 0.5936, 0.5353], ["Y", 0.7978, 0.1545, 0.9624], ["Y", 0.7191, 0.475, 0.684], ["O", 0.6569, 0.1986, 0.8629], ["O", 0.4462, 0.328, 0.3828], ["Y", 0.6412, 0.8652, 0.3896], ["O", 0.4343, 0.4824, 0.8766], ["N", 0.7173, 0.9676, 0.945], ["N", 0.1209, 0.3446, 0.8515], ["Y", 0.3244, 0.3916, 0.2608], ["Y", 0.79, 0.6524, 0.3752], ["Y", 0.3062, 0.6799, 0.1521], ["O", 0.3275, 0.2007, 0.2102], ["O", 0.1576, 0.0893, 0.0713], ["Y", 0.7286, 0.1411, 0.4626], ["O", 0.4643, 0.6968, 0.0283], ["O", 0.9614, 0.124, 0.8765], ["O", 0.8795, 0.3918, 0.7444], ["O", 0.5028, 0.0541, 0.1343], ["N", 0.966, 0.8321, 0.0014], ["O", 0.7081, 0.5194, 0.2511], ["O", 0.3327, 0.8245, 0.5516], ["Y", 0.8887, 0.6938, 0.6389], ["Y", 0.2408, 0.9233, 0.4125], ["O", 0.5563, 0.13, 0.5051], ["N", 0.4356, 0.1715, 0.7373], ["Y", 0.4473, 0.2598, 0.5699], ["N", 0.214, 0.7861, 0.2835], ["Y", 0.5242, 0.3195, 0.8386], ["O", 0.6711, 0.4524, 0.866], ["Y", 0.1361, 0.1658, 0.5072], ["Y", 0.384, 0.5257, 0.6976], ["Y", 0.9008, 0.3631, 0.465], ["La", 0.1034, 0.91, 0.1438], ["N", 0.2133, 0.8554, 0.7814], ["O", 0.2898, 0.3635, 0.6337], ["O", 0.2019, 0.3004, 0.3851], ["O", 0.9619, 0.5829, 0.0415], ["Y", 0.355, 0.1144, 0.0415], ["O", 0.7631, 0.1451, 0.1405], ["O", 0.1742, 0.5261, 0.3186], ["Y", 0.0546, 0.2493, 0.991], ["Y", 0.59, 0.7579, 0.6424], ["O", 0.4515, 0.8894, 0.3605]]}, "structure_after_r2scan": {"lattice_angstrom": [[11.723, 0.132, 0.113], [0.132, 11.649, -0.289], [0.113, -0.289, 11.998]], "sites_fractional": [["Y", 0.05, 0.4898, 0.1777], ["Y", 0.2636, 0.4497, 0.9486], ["O", 0.4136, 0.9833, 0.9015], ["La", 0.4548, 0.1074, 0.3246], ["Y", 0.4024, 0.6942, 0.412], ["O", 0.7309, 0.6486, 0.0079], ["Y", 0.6618, 0.9806, 0.131], ["Y", 0.3534, 0.8081, 0.8927], ["O", 0.9431, 0.6441, 0.2809], ["O", 0.3567, 0.2717, 0.9396], ["Y", 0.1983, 0.733, 0.6434], ["N", 0.2157, 0.5918, 0.8037], ["Y", 0.5761, 0.0303, 0.8254], ["Y", 0.1393, 0.2074, 0.2385], ["N", 0.1366, 0.1058, 0.6913], ["O", 0.6635, 0.0238, 0.3136], ["O", 0.0932, 0.8371, 0.5113], ["Y", 0.1929, 0.4486, 0.501], ["O", 0.9375, 0.8682, 0.7254], ["N", 0.9035, 0.1381, 0.5458], ["Y", 0.8484, 0.4839, 0.9281], ["Y", 0.7961, 0.3233, 0.2032], ["Y", 0.8222, 0.8144, 0.8796], ["N", 0.4309, 0.5706, 0.2554], ["O", 0.1942, 0.5768, 0.0722], ["N", 0.5483, 0.4173, 0.6341], ["N", 0.7434, 0.3105, 0.3916], ["O", 0.3146, 0.0889, 0.4941], ["Y", 0.5804, 0.6176, 0.8896], ["O", 0.4674, 0.6989, 0.7619], ["Y", 0.9367, 0.9399, 0.5528], ["N", 0.884, 0.3321, 0.0329], ["La", 0.5923, 0.4475, 0.4159], ["O", 0.2262, 0.8098, 0.0292], ["La", 0.3586, 0.9855, 0.6618], ["Y", 0.0847, 0.6871, 0.3867], ["Y", 0.2567, 0.2368, 0.7683], ["Y", 0.9659, 0.2228, 0.7091], ["O", 0.9692, 0.3462, 0.2824], ["Y", 0.0733, 0.9745, 0.8123], ["O", 0.1644, 0.3522, 0.1139], ["N", 0.7, 0.7723, 0.2425], ["Y", 0.0689, 0.484, 0.7361], ["Y", 0.0905, 0.6838, 0.9452], ["Y", 0.5951, 0.6334, 0.1635], ["Y", 0.8597, 0.716, 0.1266], ["O", 0.9602, 0.6273, 0.8147], ["O", 0.5608, 0.925, 0.6722], ["O", 0.055, 0.3413, 0.5803], ["O", 0.8166, 0.5296, 0.5231], ["O", 0.0659, 0.5968, 0.5688], ["N", 0.8064, 0.8042, 0.5055], ["N", 0.1173, 0.0501, 0.3337], ["N", 0.7248, 0.668, 0.7453], ["O", 0.5831, 0.678, 0.4605], ["O", 0.3162, 0.589, 0.5394], ["Y", 0.7947, 0.1494, 0.9634], ["Y", 0.7224, 0.4701, 0.6865], ["O", 0.6543, 0.1942, 0.8681], ["O", 0.442, 0.3324, 0.3856], ["Y", 0.627, 0.8701, 0.3917], ["O", 0.4347, 0.4861, 0.8755], ["N", 0.7149, 0.9618, 0.9415], ["N", 0.121, 0.3519, 0.8543], ["Y", 0.3257, 0.4003, 0.2627], ["Y", 0.7808, 0.6513, 0.3802], ["Y", 0.3124, 0.6913, 0.1484], ["O", 0.3302, 0.213, 0.2039], ["O", 0.1558, 0.0964, 0.0634], ["Y", 0.7348, 0.1384, 0.4454], ["O", 0.4712, 0.7017, 0.0304], ["O", 0.9595, 0.1291, 0.8707], ["O", 0.8847, 0.3978, 0.7493], ["O", 0.4917, 0.0456, 0.1355], ["N", 0.96, 0.8304, 0.0179], ["O", 0.7078, 0.5076, 0.2483], ["O", 0.3263, 0.8209, 0.5444], ["Y", 0.8891, 0.6849, 0.6408], ["Y", 0.2415, 0.9197, 0.4065], ["O", 0.5617, 0.1305, 0.4918], ["N", 0.4397, 0.174, 0.7304], ["Y", 0.4493, 0.2585, 0.5706], ["N", 0.2015, 0.783, 0.2807], ["Y", 0.5251, 0.3185, 0.8363], ["O", 0.6713, 0.4517, 0.8636], ["Y", 0.1376, 0.1627, 0.5016], ["Y", 0.3843, 0.5296, 0.7027], ["Y", 0.9085, 0.3629, 0.458], ["La", 0.101, 0.9203, 0.1478], ["N", 0.223, 0.866, 0.7747], ["O", 0.2871, 0.3652, 0.6403], ["O", 0.2, 0.2974, 0.3887], ["O", 0.9652, 0.579, 0.0454], ["Y", 0.3528, 0.1181, 0.0387], ["O", 0.7491, 0.1494, 0.1378], ["O", 0.171, 0.5217, 0.329], ["Y", 0.0535, 0.2528, 0.9873], ["Y", 0.598, 0.7502, 0.6401], ["O", 0.443, 0.88, 0.3564]]}, "run_times": ["r²SCAN and HSE06 on the channel in our DFT code, 2 runs (3 to 12 atoms): 8 to 30 s each on 16 vCPUs (AMD EPYC, Intel Xeon).", "melt, quench and vibrations of the glass with PET-MAD, 6 runs (99 atoms): 1,767 to 1,987 s each on 4 vCPUs (AMD EPYC).", "r²SCAN relaxation of the glass in our DFT code, 6 runs (99 atoms): 132 to 660 s each on 16 vCPUs (AMD EPYC, Intel Xeon).", "levels of the glass in our DFT code, once with HSE06 and twice with dielectric-dependent PBE0, 6 runs (99 atoms): 228 to 455 s each on 16 vCPUs (AMD EPYC).", "melt and quench of the film with PET-MAD, 16 runs (122 atoms): 691 to 2,136 s each on 4 vCPUs (AMD EPYC, Intel Xeon).", "relaxation of the sheet on the film with PET-MAD and D3, 16 runs (158 atoms): 229 to 1,014 s each on 4 vCPUs (AMD EPYC, Intel Xeon).", "r²SCAN+rVV10 relaxation of the stack in our DFT code, 16 runs (158 atoms): 66 to 253 s each on 16 vCPUs (AMD EPYC, Intel Xeon)."]}